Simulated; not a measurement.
{"formula": "Ta2NbMo", "space_group": "P4/mmm", "property": "relaxed structure and formation energy", "method": {"name": "r²SCAN", "program": "dft", "known_error": "On alloys and other crystals with few anions or none in our tests, it missed measured formation enthalpies by 0.05 eV per atom and volumes by 1.5% on average. Its competing phases and elements may have used any of our builds. Put on one zero, their energies agreed within 0.13 meV per atom in nine of ten, but about one magnetic run in fifty ended in another state."}, "notes": ["A learned potential took the relaxation's first steps, and DFT finished it. No distortion of lower symmetry was looked for, except any that an order of spins or orbitals brings, so the crystal may be unstable against one.", "The values with spin–orbit coupling rest on a further run, with no atom moved. All the others leave it out.", "The hull is built from a list of measured and predicted phases of these elements, in the same method. Most of those were relaxed by a learned potential and then loosely by DFT, which in a few left the potential's cell as it was.", "In our tests the cohesive energies of 22 transition metals missed by 0.4 eV per atom on average, and a compound carries its elements' errors in proportion.", "The states at the Fermi level are averaged over about 0.1 eV.", "The formation energy is relative to bcc Ta, bcc Nb and bcc Mo."], "values": {"formation_energy_eV_per_atom": -0.076, "energy_above_hull_meV_per_atom": 43, "cohesive_energy_eV_per_atom": 7.07, "band_gap_eV": 0.0, "states_at_fermi_level_per_eV_per_atom": 1.12, "unenhanced_sommerfeld_coefficient_mJ_per_K2_per_mol_of_atoms": 2.63, "density_g_per_cm3": 13.22, "volume_Å3_per_atom": 17.29, "magnetic_order": "none", "formation_energy_with_spin_orbit_eV_per_atom": -0.08, "band_gap_with_spin_orbit_eV": 0.0, "states_at_fermi_level_with_spin_orbit_per_eV_per_atom": 1.13, "dimensions_of_bonding": 3, "is_polar": false, "nearest_neighbours_Å": {"Ta–Mo": 2.82, "Ta–Nb": 2.82}, "neighbours": {"Ta": "4 Nb at 2.82 Å, 4 Mo at 2.82 Å and 6 Ta at 3.26 Å", "Nb": "8 Ta at 2.82 Å, 2 Nb at 3.26 Å and 4 Mo at 3.26 Å", "Mo": "8 Ta at 2.82 Å, 2 Mo at 3.26 Å and 4 Nb at 3.26 Å"}, "lowest_mixture_of_other_formulas": [{"formula": "Ta2Mo", "space_group": "I4/mmm", "share_of_atoms": 0.75, "formation_energy_eV_per_atom": -0.158, "structure_is_from": "Alexandria"}, {"formula": "Nb", "share_of_atoms": 0.25}], "energy_above_that_mixture_meV_per_atom": 43}, "structure": {"cell": {"a": 4.608, "c": 3.257}, "sites": [["Ta", "2e", 0, 0.5, 0.5], ["Nb", "1a", 0, 0, 0], ["Mo", "1c", 0.5, 0.5, 0]], "relaxed_in": "r²SCAN", "before_relaxation": {"source": "a calculated one from the Alexandria database", "space_group": "P4/mmm", "cell": {"a": 4.62, "c": 3.278}, "sites": [["Ta", "2e", 0, 0.5, 0.5], ["Nb", "1a", 0, 0, 0], ["Mo", "1c", 0.5, 0.5, 0]]}}, "notes_on_the_results": {"notes": ["Another structure of this formula, one from Alexandria in space group P4/mmm too but with its atoms arranged differently, lies 18 meV per atom below the crystal. That structure has a formation energy of −0.094 eV per atom and 17.4 Å³ per atom, and is listed with 4 atoms in its primitive cell. On its own mesh of k-points, that structure's gap is zero in r²SCAN.", "No lower state came from starting with parallel or opposed spins."]}, "run_times": {"relaxation_and_ground_state": ["The learned potential PET-MAD, first guess at the structure, which DFT may not use (4 atoms): 13 s on 4 vCPUs (AMD EPYC).", "r²SCAN single point, 15 runs: from 5 s (4 atoms, 448 k-points, light settings) to 33 s (8 atoms, 224 k-points, spin-polarised, light settings) on 4 vCPUs (Intel Xeon), summing to 3.8 min.", "r²SCAN relaxation (4 atoms, 512 k-points, 5 steps): 14 s on 4 vCPUs (Intel Xeon).", "r²SCAN relaxation (4 atoms, 2,800 k-points, 4 steps): 6 s on 16 vCPUs (AMD EPYC).", "r²SCAN single point with band energies (4 atoms, 648 k-points, bands at 282 k-points): 11 s on 4 vCPUs (Intel Xeon).", "r²SCAN single point with density of states (4 atoms, 2,000 k-points): 12 s on 4 vCPUs (Intel Xeon).", "r²SCAN+SOC single point with density of states (4 atoms, 2,000 k-points): 17 s on 16 vCPUs (Intel Xeon).", "Together these used 25 vCPU-minutes."]}}